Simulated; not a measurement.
{"formula": "Sr3SnTe4", "space_group": "P4/mmm", "property": "band gap", "method": {"name": "HSE06, without phonons or spin–orbit coupling, but for the values that name the coupling", "program": "dft", "known_error": "In our tests on 150 semiconductors to which it gave 1 to 4 eV, HSE06 missed the measured gap by 0.3 eV on average, and was up to about 1 eV too narrow in ionic ones."}, "notes": ["The change that spin–orbit coupling makes to the gap is from HSE06 made self-consistent with it.", "In our tests on 16 gaps under 4 eV, HSE06 with the coupling was 0.2 eV narrower than measured on average, and it can be 1 eV narrower in an ionic crystal."], "structure": {"cell": {"a": 4.657, "c": 13.226}, "sites": [["Sr", "1a", 0, 0, 0], ["Sr", "2h", 0.5, 0.5, 0.2523], ["Sn", "1b", 0, 0, 0.5], ["Te", "1c", 0.5, 0.5, 0], ["Te", "1d", 0.5, 0.5, 0.5], ["Te", "2g", 0, 0, 0.2547]], "relaxed_in": "r²SCAN+rVV10", "starting_structure": "a calculated one, made by putting other elements into a structure from the Materials Project or the Crystallography Open Database and relaxing it with the learned potential PET-OMat"}, "values": {"band_gap_eV": 1.18, "gap_type": "direct", "valence_top_at": "X", "conduction_bottom_at": "X", "least_direct_gap_eV": 1.18, "band_gap_with_spin_orbit_eV": 1.04, "least_direct_gap_with_spin_orbit_eV": 1.04}, "ground_state": {"method": "r²SCAN+rVV10", "program": "dft", "energy_above_hull_meV_per_atom": 24, "band_gap_eV": 0.98, "band_gap_with_spin_orbit_eV": 0.85, "magnetic_order": "none"}, "run_times": {"this_property": ["HSE06 single point with band energies (8 atoms, 50 k-points, bands at 3 k-points): 30 s on 16 vCPUs (AMD EPYC).", "HSE06 single point (8 atoms, 16 k-points): 9 s on 16 vCPUs (AMD EPYC).", "HSE06+SOC single point (8 atoms, 16 k-points): 32 s on 16 vCPUs (AMD EPYC).", "Together these used 19 vCPU-minutes."]}}